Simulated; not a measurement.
{"series": "Responses to fields and strains: AlN with n B on cation sites, in a cell of 48 formula units, with the dopants confined to every second basal plane, stress-free", "what_changes": "the number n", "about": "These values are gathered from the members' own records, and the series may have further members that aren't given here. A pair of members is compared in the methods that have both. The methods disagree on it if two put it in opposite orders, each by more than any stated margin, and it's otherwise too close to tell if one is within that margin. Signs are counted likewise. A percentage is null where the mean size is within the margin. Agreement between methods doesn't show that they're right.", "quantities": [{"quantity": "the wurtzite phase's static permittivity along c", "methods_and_checks": ["DFT, for one domain at 0 K, from structures that the learned potential PET-MAD proposed. Each functional has its own relaxations. Against measurements, the static permittivity of stress-free cells in r²SCAN+rVV10 had errors of −35 to +15% (9 values) in AlN and its alloys."], "members": [{"member": "n = 0 (Al48N48)", "r²SCAN+rVV10": 9.15, "r²SCAN": 9.17, "PBEsol": 9.79, "LDA": 9.53, "HSE06": 9.15}, {"member": "n = 4 (Al44B4N48)", "r²SCAN+rVV10": 9.41, "r²SCAN": 9.43, "PBEsol": 10.01, "LDA": 9.74, "HSE06": 9.35}, {"member": "n = 8 (Al40B8N48)", "r²SCAN+rVV10": 9.55, "r²SCAN": 9.56, "PBEsol": 10.18, "LDA": 9.91, "HSE06": 9.46}, {"member": "n = 12 (Al36B12N48)", "r²SCAN+rVV10": 9.6, "r²SCAN": 9.63, "PBEsol": 10.22, "LDA": 9.94, "HSE06": 9.51}], "agreement": {"margin": 0.05, "all methods": {"on_each_member's_sign": {"agree": 4, "disagree": 0}, "on_each_pair's_order": {"agree": 5, "disagree": 0, "too_close_to_tell": 1}}, "r²SCAN against r²SCAN+rVV10": {"on_each_member's_sign": {"agree": 4, "disagree": 0}, "on_each_pair's_order": {"agree": 5, "disagree": 0, "too_close_to_tell": 1}, "mean_difference": 0.02, "mean_absolute_difference_as_percent_of_the_mean_size": 0.2, "mean_absolute_difference_in_changes_between_members_as_percent_of_their_mean_size": 4.0}, "PBEsol against r²SCAN+rVV10": {"on_each_member's_sign": {"agree": 4, "disagree": 0}, "on_each_pair's_order": {"agree": 5, "disagree": 0, "too_close_to_tell": 1}, "mean_difference": 0.622, "mean_absolute_difference_as_percent_of_the_mean_size": 6.6, "mean_absolute_difference_in_changes_between_members_as_percent_of_their_mean_size": 8.7}, "LDA against r²SCAN+rVV10": {"on_each_member's_sign": {"agree": 4, "disagree": 0}, "on_each_pair's_order": {"agree": 5, "disagree": 0, "too_close_to_tell": 1}, "mean_difference": 0.352, "mean_absolute_difference_as_percent_of_the_mean_size": 3.7, "mean_absolute_difference_in_changes_between_members_as_percent_of_their_mean_size": 11.4}, "HSE06 against r²SCAN+rVV10": {"on_each_member's_sign": {"agree": 4, "disagree": 0}, "on_each_pair's_order": {"agree": 5, "disagree": 0, "too_close_to_tell": 1}, "mean_difference": -0.06, "mean_absolute_difference_as_percent_of_the_mean_size": 0.6, "mean_absolute_difference_in_changes_between_members_as_percent_of_their_mean_size": 20.1}}}, {"quantity": "the wurtzite phase's e33, in C/m²", "methods_and_checks": ["DFT, for one domain at 0 K, from structures that the learned potential PET-MAD proposed. Each functional has its own relaxations. Against measurements, the constants e of stress-free cells in r²SCAN+rVV10 had errors of −13 to +24% (14 values) in AlN and its alloys."], "members": [{"member": "n = 0 (Al48N48)", "r²SCAN+rVV10": 1.51, "r²SCAN": 1.46, "PBEsol": 1.59, "LDA": 1.64, "HSE06": 1.53}, {"member": "n = 4 (Al44B4N48)", "r²SCAN+rVV10": 1.46, "r²SCAN": 1.41, "PBEsol": 1.56, "LDA": 1.62, "HSE06": 1.5}, {"member": "n = 8 (Al40B8N48)", "r²SCAN+rVV10": 1.54, "r²SCAN": 1.5, "PBEsol": 1.64, "LDA": 1.7, "HSE06": 1.59}, {"member": "n = 12 (Al36B12N48)", "r²SCAN+rVV10": 1.51, "r²SCAN": 1.48, "PBEsol": 1.61, "LDA": 1.65, "HSE06": 1.56}], "agreement": {"margin": 0.015, "all methods": {"on_each_member's_sign": {"agree": 4, "disagree": 0}, "on_each_pair's_order": {"agree": 5, "disagree": 0, "too_close_to_tell": 1}}, "r²SCAN against r²SCAN+rVV10": {"on_each_member's_sign": {"agree": 4, "disagree": 0}, "on_each_pair's_order": {"agree": 5, "disagree": 0, "too_close_to_tell": 1}, "mean_difference": -0.0425, "mean_absolute_difference_as_percent_of_the_mean_size": 2.8, "mean_absolute_difference_in_changes_between_members_as_percent_of_their_mean_size": 29.2}, "PBEsol against r²SCAN+rVV10": {"on_each_member's_sign": {"agree": 4, "disagree": 0}, "on_each_pair's_order": {"agree": 5, "disagree": 0, "too_close_to_tell": 1}, "mean_difference": 0.095, "mean_absolute_difference_as_percent_of_the_mean_size": 6.3, "mean_absolute_difference_in_changes_between_members_as_percent_of_their_mean_size": 25.0}, "LDA against r²SCAN+rVV10": {"on_each_member's_sign": {"agree": 4, "disagree": 0}, "on_each_pair's_order": {"agree": 5, "disagree": 0, "too_close_to_tell": 1}, "mean_difference": 0.147, "mean_absolute_difference_as_percent_of_the_mean_size": 9.8, "mean_absolute_difference_in_changes_between_members_as_percent_of_their_mean_size": 45.8}, "HSE06 against r²SCAN+rVV10": {"on_each_member's_sign": {"agree": 4, "disagree": 0}, "on_each_pair's_order": {"agree": 5, "disagree": 0, "too_close_to_tell": 1}, "mean_difference": 0.04, "mean_absolute_difference_as_percent_of_the_mean_size": 2.7, "mean_absolute_difference_in_changes_between_members_as_percent_of_their_mean_size": 41.7}}}, {"quantity": "the wurtzite phase's d33 with its plane clamped, in pm/V", "methods_and_checks": ["DFT, for one domain at 0 K, from structures that the learned potential PET-MAD proposed. Each functional has its own relaxations. Against measurements, the constants d of stress-free cells in r²SCAN+rVV10 had errors of −22 to +28% (9 values) in AlN and its alloys."], "members": [{"member": "n = 0 (Al48N48)", "r²SCAN+rVV10": 3.92, "r²SCAN": 3.81, "PBEsol": 4.48, "LDA": 4.43, "HSE06": 4.02}, {"member": "n = 4 (Al44B4N48)", "r²SCAN+rVV10": 3.66, "r²SCAN": 3.55, "PBEsol": 4.22, "LDA": 4.19, "HSE06": 3.78}, {"member": "n = 8 (Al40B8N48)", "r²SCAN+rVV10": 3.75, "r²SCAN": 3.66, "PBEsol": 4.29, "LDA": 4.24, "HSE06": 3.87}, {"member": "n = 12 (Al36B12N48)", "r²SCAN+rVV10": 3.52, "r²SCAN": 3.45, "PBEsol": 3.99, "LDA": 3.9, "HSE06": 3.65}], "agreement": {"margin": 0.05, "all methods": {"on_each_member's_sign": {"agree": 4, "disagree": 0}, "on_each_pair's_order": {"agree": 5, "disagree": 0, "too_close_to_tell": 1}}, "r²SCAN against r²SCAN+rVV10": {"on_each_member's_sign": {"agree": 4, "disagree": 0}, "on_each_pair's_order": {"agree": 6, "disagree": 0}, "mean_difference": -0.095, "mean_absolute_difference_as_percent_of_the_mean_size": 2.6, "mean_absolute_difference_in_changes_between_members_as_percent_of_their_mean_size": 10.9}, "PBEsol against r²SCAN+rVV10": {"on_each_member's_sign": {"agree": 4, "disagree": 0}, "on_each_pair's_order": {"agree": 6, "disagree": 0}, "mean_difference": 0.533, "mean_absolute_difference_as_percent_of_the_mean_size": 14.3, "mean_absolute_difference_in_changes_between_members_as_percent_of_their_mean_size": 22.5}, "LDA against r²SCAN+rVV10": {"on_each_member's_sign": {"agree": 4, "disagree": 0}, "on_each_pair's_order": {"agree": 5, "disagree": 0, "too_close_to_tell": 1}, "mean_difference": 0.478, "mean_absolute_difference_as_percent_of_the_mean_size": 12.9, "mean_absolute_difference_in_changes_between_members_as_percent_of_their_mean_size": 36.4}, "HSE06 against r²SCAN+rVV10": {"on_each_member's_sign": {"agree": 4, "disagree": 0}, "on_each_pair's_order": {"agree": 6, "disagree": 0}, "mean_difference": 0.117, "mean_absolute_difference_as_percent_of_the_mean_size": 3.2, "mean_absolute_difference_in_changes_between_members_as_percent_of_their_mean_size": 7.0}}}, {"quantity": "the wurtzite phase's thickness coupling kt², in %", "methods_and_checks": ["DFT, for one domain at 0 K, from structures that the learned potential PET-MAD proposed. Each functional has its own relaxations. Against measurements, the coupling of stress-free cells in r²SCAN+rVV10 had errors of −4 to +94% (7 values) in AlN and its alloys."], "members": [{"member": "n = 0 (Al48N48)", "r²SCAN+rVV10": 6.8, "r²SCAN": 6.4, "PBEsol": 7.6, "LDA": 7.9, "HSE06": 7.1}, {"member": "n = 4 (Al44B4N48)", "r²SCAN+rVV10": 6.0, "r²SCAN": 5.7, "PBEsol": 6.9, "LDA": 7.3, "HSE06": 6.4}, {"member": "n = 8 (Al40B8N48)", "r²SCAN+rVV10": 6.4, "r²SCAN": 6.1, "PBEsol": 7.3, "LDA": 7.6, "HSE06": 6.8}, {"member": "n = 12 (Al36B12N48)", "r²SCAN+rVV10": 5.9, "r²SCAN": 5.6, "PBEsol": 6.6, "LDA": 6.8, "HSE06": 6.3}], "agreement": {"margin": 0.15, "all methods": {"on_each_member's_sign": {"agree": 4, "disagree": 0}, "on_each_pair's_order": {"agree": 5, "disagree": 0, "too_close_to_tell": 1}}, "r²SCAN against r²SCAN+rVV10": {"on_each_member's_sign": {"agree": 4, "disagree": 0}, "on_each_pair's_order": {"agree": 5, "disagree": 0, "too_close_to_tell": 1}, "mean_difference": -0.325, "mean_absolute_difference_as_percent_of_the_mean_size": 5.2, "mean_absolute_difference_in_changes_between_members_as_percent_of_their_mean_size": 9.7}, "PBEsol against r²SCAN+rVV10": {"on_each_member's_sign": {"agree": 4, "disagree": 0}, "on_each_pair's_order": {"agree": 5, "disagree": 0, "too_close_to_tell": 1}, "mean_difference": 0.825, "mean_absolute_difference_as_percent_of_the_mean_size": 13.1, "mean_absolute_difference_in_changes_between_members_as_percent_of_their_mean_size": 22.6}, "LDA against r²SCAN+rVV10": {"on_each_member's_sign": {"agree": 4, "disagree": 0}, "on_each_pair's_order": {"agree": 5, "disagree": 0, "too_close_to_tell": 1}, "mean_difference": 1.12, "mean_absolute_difference_as_percent_of_the_mean_size": 17.9, "mean_absolute_difference_in_changes_between_members_as_percent_of_their_mean_size": 41.9}, "HSE06 against r²SCAN+rVV10": {"on_each_member's_sign": {"agree": 4, "disagree": 0}, "on_each_pair's_order": {"agree": 5, "disagree": 0, "too_close_to_tell": 1}, "mean_difference": 0.375, "mean_absolute_difference_as_percent_of_the_mean_size": 6.0, "mean_absolute_difference_in_changes_between_members_as_percent_of_their_mean_size": 9.7}}}, {"quantity": "the wurtzite phase's C33, in GPa", "methods_and_checks": ["DFT, for one domain at 0 K, from structures that the learned potential PET-MAD proposed. Each functional has its own relaxations. Against measurements, the stiffness of stress-free cells in r²SCAN+rVV10 had errors of −16 to +14% (19 values) in AlN and its alloys."], "members": [{"member": "n = 0 (Al48N48)", "r²SCAN+rVV10": 384.0, "r²SCAN": 384.0, "PBEsol": 354.0, "LDA": 371.0, "HSE06": 381.0}, {"member": "n = 4 (Al44B4N48)", "r²SCAN+rVV10": 399.0, "r²SCAN": 398.0, "PBEsol": 370.0, "LDA": 387.0, "HSE06": 397.0}, {"member": "n = 8 (Al40B8N48)", "r²SCAN+rVV10": 411.0, "r²SCAN": 410.0, "PBEsol": 383.0, "LDA": 401.0, "HSE06": 410.0}, {"member": "n = 12 (Al36B12N48)", "r²SCAN+rVV10": 431.0, "r²SCAN": 429.0, "PBEsol": 403.0, "LDA": 423.0, "HSE06": 429.0}], "agreement": {"margin": 1.5, "all methods": {"on_each_member's_sign": {"agree": 4, "disagree": 0}, "on_each_pair's_order": {"agree": 6, "disagree": 0}}, "r²SCAN against r²SCAN+rVV10": {"on_each_member's_sign": {"agree": 4, "disagree": 0}, "on_each_pair's_order": {"agree": 6, "disagree": 0}, "mean_difference": -1.0, "mean_absolute_difference_as_percent_of_the_mean_size": 0.2, "mean_absolute_difference_in_changes_between_members_as_percent_of_their_mean_size": 3.9}, "PBEsol against r²SCAN+rVV10": {"on_each_member's_sign": {"agree": 4, "disagree": 0}, "on_each_pair's_order": {"agree": 6, "disagree": 0}, "mean_difference": -28.8, "mean_absolute_difference_as_percent_of_the_mean_size": 7.1, "mean_absolute_difference_in_changes_between_members_as_percent_of_their_mean_size": 4.6}, "LDA against r²SCAN+rVV10": {"on_each_member's_sign": {"agree": 4, "disagree": 0}, "on_each_pair's_order": {"agree": 6, "disagree": 0}, "mean_difference": -10.8, "mean_absolute_difference_as_percent_of_the_mean_size": 2.6, "mean_absolute_difference_in_changes_between_members_as_percent_of_their_mean_size": 11.1}, "HSE06 against r²SCAN+rVV10": {"on_each_member's_sign": {"agree": 4, "disagree": 0}, "on_each_pair's_order": {"agree": 6, "disagree": 0}, "mean_difference": -2.0, "mean_absolute_difference_as_percent_of_the_mean_size": 0.5, "mean_absolute_difference_in_changes_between_members_as_percent_of_their_mean_size": 3.9}}}]}